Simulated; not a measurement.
{"formula": "NiSO4·H2O", "space_group": "C2/c", "property": "relaxed structure and ground state", "method": {"name": "LDA", "program": "dft", "in_general": "The crystal is relaxed with density functional theory in a plane-wave PAW code, using LDA, the local density approximation, with spin. DFT starts from a learned potential's guess (PET-MAD or PET-OMat) where that lies near the starting structure, and from the starting structure too where the guess goes far. A few collinear magnetic orders are tried wherever a moment survives, and the relaxation keeps the starting symmetry unless such an order lowers it. All this is at 0 K, for perfectly ordered crystals, without zero-point energy, spin–orbit coupling, a Hubbard U or long-range dispersion forces.", "caveats": ["Its PAW files were made for PBE, and in tests two programs' LDA formation energies typically differed by 0.01 eV per atom, and by 0.02 in oxides."]}, "structure": {"cell": {"a": 6.571, "b": 7.566, "c": 7.242, "beta": 117.45}, "sites": [["Ni", "4c", 0.25, 0.25, 0], ["H", "8f", 0.0931, 0.0475, 0.7016], ["S", "4e", 0, 0.4107, 0.25], ["O", "4e", 0, 0.8745, 0.25], ["O", "8f", 0.011, 0.3016, 0.0875], ["O", "8f", 0.2083, 0.4743, 0.8418]], "relaxed_in": "LDA", "starting_structure": "a measured one from the Crystallography Open Database", "before_relaxation": {"space_group": "C2/c", "cell": {"a": 6.804, "b": 7.618, "c": 7.399, "beta": 117.01}, "sites": [["Ni", "4c", 0.25, 0.25, 0], ["H", "8f", 0.065, 0.055, 0.706], ["S", "4e", 0, 0.4076, 0.25], ["O", "4e", 0, 0.8806, 0.25], ["O", "8f", 0.0178, 0.2977, 0.0953], ["O", "8f", 0.1995, 0.4789, 0.8445]]}}, "values": {"volume_Å3_per_atom": 8.88, "density_g_per_cm3": 3.59, "formation_energy_eV_per_atom": -1.412, "band_gap_eV": 1.2, "least_direct_gap_eV": 1.21, "magnetic_order": "antiferromagnetic", "net_spin_moment_μB_per_formula_unit": 0.0, "largest_atomic_spin_moment_μB": 1.52}, "measured": ["Measured at 113 K: a = 6.804 Å, b = 7.618 Å, c = 7.399 Å and β = 117.01° (Talla et al., American Mineralogist 105, 1472, 2020; COD 9017870). The relaxed volume is 6.5% smaller. In the measured cell, the relaxed fractional coordinates put every atom but H within 0.08 Å of its measured place, and every H within 0.22 Å. A measured place of H is often rough, above all where it was found with X-rays, which hardly see H and put it too near the atom that it is bonded to."], "notes_on_the_results": {"notes": ["Relaxed NiSO₄·H₂O: space group C2/c, 18 atoms in the primitive cell, 8.88 Å³ per atom, 3.59 g/cm³", "Neighbours: Ni has 6 O (2 at 1.98, 2 at 1.99 and 2 at 2.03 Å) [NiO₆ octahedron, angles 84 to 96°]. H has 1 O at 1.02 Å, and faces 1 O at 1.58 Å (O–H···O 162°). S has 4 O (2 at 1.47 and 2 at 1.49 Å). O1 has 2 H at 1.02 Å (109° apart) and 2 Ni at 2.03 Å (Ni–O–Ni 125°). O2 has 1 S at 1.47 Å and 1 Ni at 1.98 Å (S–O–Ni 135°). O3 has 1 S at 1.49 Å and 1 Ni at 1.99 Å (S–O–Ni 127°). The shortest Ni–Ni distance is 3.60 Å.", "DFT ends in this structure both from the starting structure and from a learned potential's guess.", "Formation energy: −1.412 eV per atom, from ferromagnetic fcc Ni (space group Fm-3m), H₂ molecules, orthorhombic S₈ (space group Fddd) and O₂ molecules.", "Magnetism: antiferromagnetic, with no net moment. Spins are opposed in all of the Ni–Ni pairs at 3.60 Å and in half at 5.01 Å. The spins form alternating (111) layers, 3.2 Å apart. The moments within atomic spheres, whose radii are about 0.4 of each atom's shortest bond and so grow with it, are Ni ±1.52, O2 ±0.04, O3 ±0.04 μB.", "This is the lowest state found from ten collinear starts. On the structure relaxed from parallel spins, rougher runs with fewer k-points give the states these energies in meV per Ni, by the share of Ni–Ni pairs that are opposed: this order (all at 3.58 Å and half at 5.02 Å), −10.9; all at 3.58 Å and all at 5.02 Å, −10.3; all at 3.58 Å and none at 5.02 Å, −7.3; half at 3.58 Å and all at 5.02 Å, −7.1; parallel, 0. With each relaxed and with the full k-points, this state lies 12.4 meV per Ni below parallel spins. The list leaves out further states, from −5.7 up.", "This order strains the crystal by up to 0.4% and shifts atoms by up to 0.05 Å, which is averaged out in the structure above.", "Band gap (LDA): 1.20 eV, indirect. The least direct gap is 1.21 eV. That is in the zone of the magnetic cell, which is twice as large as the crystal's primitive cell and folds its bands."]}, "run_times": {"this_calculation": ["LDA single point, 8 runs (18 atoms): from 8 s (100 k-points, light settings) to 16 s (63 k-points, spin-polarised) on 4 vCPUs (Intel Xeon), summing to 90 s.", "LDA single point, 12 runs (spin-polarised): from 7 s (18 atoms, 288 k-points) to 56 s (36 atoms, 144 k-points) on 16 vCPUs, summing to 2.7 min.", "LDA relaxation, 3 runs (spin-polarised): from 9 s (18 atoms, 128 k-points, 9 steps) to 22 s (36 atoms, 36 k-points, 7 steps) on 16 vCPUs, summing to 40 s.", "LDA single point with band energies, 3 runs (36 atoms, 144 k-points, spin-polarised): from 32 s (bands at 15 k-points) to 37 s (bands at 141 k-points) on 16 vCPUs, summing to 1.7 min.", "Together these used 88 vCPU-minutes."]}}